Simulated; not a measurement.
{"material": "HfO2 with Gd on 12.5% of the cation sites and compensating vacancies on 3.12% of the O sites, as a (111) film at +2% biaxial strain", "series": ["HfO2 with 2n Gd on cation sites and n anion vacancies, in a cell of 32 formula units, as a (111) film at +2% strain: the number n changes", "Fluorite oxides with 4 Gd on cation sites and 2 anion vacancies, in a cell of 32 formula units, as a (111) film at +2% strain: the host changes", "HfO2 with 4 X on cation sites and 2 anion vacancies, in a cell of 32 formula units, as a (111) film at +2% strain: the element X changes", "HfO2 with 4 Gd on cation sites and 2 anion vacancies, in a cell of 32 formula units, as a (111) film: the strain changes"], "method": "Plane-wave PAW DFT in our DFT code, with static nuclei, in a neutral periodic cell of 32 formula units, Hf28Gd4O62. Structures were searched with the learned potential PET-MAD, which also proposed the steps, and relaxed on r²SCAN+rVV10's forces at the k-point (¼, ¼, ¼). Values in r²SCAN, PBEsol and LDA are each relaxed again in that functional, on its own lattice, and HSE06's are single points on the r²SCAN+rVV10 structures. Energies, gaps and charges are taken on four k-points that include Γ, after a search for lower electronic states, which also tries spin in the main method, and in the others if the gap is narrow. A gap is between the last filled and the first empty level there, a defect's included. The smooth cutoff is centred at 570 eV, or 510 eV in HSE06. The film is a bulk cell with no surfaces, whose plane is held at this strain from the same composition's stress-free polar phase (positive is tensile). It can stretch and shear out of that plane. The polar phase's long axis is a, its polar and spacer layers alternate along b, and its polar axis is c. Space groups are those of the pure oxides. The starting state was tested for a plateau by relaxing its atoms further, towards 0.001 eV/Å, and then its cell if they moved, and any fall of over 0.5 meV per formula unit was kept. The reversed states and any minimum on a route weren't tested so. The cations are in one fixed quasi-random arrangement. The 4f shell of Gd is held in the core. Coordinations are Hoppe's effective ones, with their weighted bond lengths. The dopants' and vacancies' sites aren't searched again in the reversed state, so it can differ in energy. Uniform reversal is a climbing elastic band on which the rows of anions along c are held in step, as is the ions' net shift along a and b. The atoms are otherwise free. A barrier is its top over the starting state. That top wasn't tested for a second unstable direction, so a lower way may lie beside it. The polarisation is half the charge that a reversal moves along c, by Berry phases. Those phases, and the images' and the reversed state's energies, are at (¼, ¼, ¼). The steepest slope is the field along c at which the band's own path would run downhill throughout. Nothing is relaxed in a field, so it only estimates the intrinsic coercive field. Real films switch by nuclei and moving walls, at lower fields. The free path holds no atoms, and its barrier depends on the cell's size. It was searched with PET-MAD, on which its way between the saddles rests. The other methods have only the saddle that is highest in the main one.", "known_errors": ["The checks against measurements give mean differences, for r²SCAN+rVV10 unless another method is named. Our marks were set beforehand. A value's is in brackets, and changes between compositions or stresses have to be within 50% of their size, with 80% going the right way.", "The polarisation by the tetragonal route, against spontaneous ones inferred from Y-doped HfO2 films: 12% off on 3 values (mark 20%). This met our marks.", "That polarisation, against √3 times the remanent one of (111) HfO2 films with Ce, Y or Zr: 2.1 times as large on 5 values (mark 20%); the changes are 46% off; 2 of 2 go the right way. This missed our marks. A remanent value counts only the part of a film that is polar and switches.", "The steepest slope of a uniform reversal's energy against its polarisation, on the route where it's least, against the coercive fields along c of (111) HfO2 films with Ce, Y or Zr: 7.7 times as large on 5 values (mark 50%). This missed our marks. Films switch by nuclei and moving walls.", "Barriers have no measured values. Other dopants weren't checked, nor the effects of vacancies or strain.", "VASP's r²SCAN+rVV10 differs by 4% on 22 barriers (of 74 meV per formula unit on average).", "In undoped crystals, on 24 barriers (of 106 meV per formula unit on average), the differences from the RPA are 5% for r²SCAN+rVV10, 7% for r²SCAN, 5% for PBEsol, 9% for LDA and 12% for HSE06.", "The free path is searched twice, the second time harder, and the lower sound one is kept. ", "Our DFT code warns that the Berry phases' mesh is coarse, but 2×2×4 k-points changed 15 polarisations by 0.3% at most.", "Another quasi-random arrangement of the dopants changed 48 uniform barriers by 11% on average, and 37 meV per formula unit at most."], "starting_state": {"r²SCAN+rVV10": {"a_b_c_A": [5.286, 5.114, 5.144], "angles_deg": [91.5, 91.7, 91.4], "volume_per_cation_site_A3": 34.73, "by_element": {"Gd": {"coordination": 6.7, "bond_A": 2.329, "bader_charge_e": 2.21}, "Hf": {"coordination": 6.4, "bond_A": 2.131, "bader_charge_e": 2.72}, "O": {"coordination": 3.3, "bond_A": 2.147, "bader_charge_e": -1.37}}, "mean_anion_shifts_from_fluorite_A": {"tetragonal_along_a": 0.316, "polar_along_c": 0.219, "antipolar_along_c": 0.221}, "mean_stress_in_the_plane_GPa": 5.5}, "gap_eV": {"r²SCAN+rVV10": 4.23, "HSE06": 5.37}}, "uniform_reversal": {"by the tetragonal structure": {"motion": "The threefold oxygens go back through their fluorite sites, and the same layers end polar.", "no_band_to_a_reversed_state": "In r²SCAN+rVV10 the reversed state relaxed to a structure nearer to the tetragonal phase. It ended 0.33 Å rms from the pure tetragonal phase, with 2 atoms over 0.7 Å from its sites, and 16% of the way to the polar phase.", "r²SCAN+rVV10": {"tetragonal_minimum": "a distorted one, in which only 5% of the Hf and Zr that could have eight bonds keep them", "anions'_mean_travel_against_the_cations_A": 0.124, "effective_charge_of_an_anion_over_that_travel_e": -1.95, "images": {"charge_switched_uC_per_cm2": [0.0, 3.6, 7.1, 10.2, 13.9, 17.7, 21.7], "energy_meV_per_formula_unit": [0.0, 4.7, 12.7, 16.3, 10.3, -1.8, -8.1], "largest_force_left_eV_per_A": 0.06}}, "top": {"r²SCAN+rVV10": {"a_b_c_A": [5.251, 5.115, 5.153], "angles_deg": [91.3, 92.0, 91.8], "volume_per_cation_site_A3": 34.55, "by_element": {"Gd": {"coordination": 7.0, "bond_A": 2.338, "bader_charge_e": 2.21}, "Hf": {"coordination": 6.3, "bond_A": 2.125, "bader_charge_e": 2.73}, "O": {"coordination": 3.2, "bond_A": 2.143, "bader_charge_e": -1.37}}, "mean_anion_shifts_from_fluorite_A": {"tetragonal_along_a": 0.279, "polar_along_c": 0.154, "antipolar_along_c": 0.126}, "mean_stress_in_the_plane_GPa": 4.1}, "gap_eV": {"r²SCAN+rVV10": 4.32, "HSE06": 5.48}}}, "with the layers changing roles": {"motion": "The spacer layers turn polar as the polar ones turn into spacers. Halfway is the Pbcn structure, or the tetragonal one where the antipolar shift vanishes.", "no_band_to_a_reversed_state": "In r²SCAN+rVV10 the reversed state relaxed to a structure nearer to the tetragonal phase. It ended 0.30 Å rms from the pure tetragonal phase, with 0 atoms over 0.7 Å from its sites, and 32% of the way to the polar phase."}, "across the cation planes": {"motion": "The threefold oxygens go on through a plane of cations, by the Pbcm structure. That moves charge the opposite way to the other two routes.", "barrier_meV_per_formula_unit": {"r²SCAN+rVV10": 191.1, "r²SCAN": 193.1, "PBEsol": 185.6, "LDA": 186.5, "HSE06": 214.0}, "polarisation_uC_per_cm2": {"r²SCAN+rVV10": 72.4, "r²SCAN": 75.4, "PBEsol": 72.3, "LDA": 73.1}, "steepest_slope_as_a_field_there_and_back_MV_per_cm": {"r²SCAN+rVV10": [22.4, 31.4], "r²SCAN": [19.2, 39.0], "PBEsol": [22.0, 30.0], "LDA": [23.5, 31.6]}, "reversed_state's_energy_meV_per_formula_unit": {"r²SCAN+rVV10": 24.5, "r²SCAN": 26.9, "PBEsol": 21.4, "LDA": 21.7}, "r²SCAN+rVV10": {"polarisation_normal_to_the_film_uC_per_cm2": 41.0, "anions'_mean_travel_against_the_cations_A": 0.802, "effective_charge_of_an_anion_over_that_travel_e": -2.02, "images": {"charge_switched_uC_per_cm2": [0.0, 7.2, 18.1, 33.3, 53.1, 76.1, 96.1, 115.9, 129.1, 137.1, 144.8], "energy_meV_per_formula_unit": [0.0, 9.3, 59.0, 116.9, 172.8, 190.9, 167.1, 124.3, 100.8, 60.4, 24.5], "largest_force_left_eV_per_A": 0.07}}, "top": {"r²SCAN+rVV10": {"a_b_c_A": [5.323, 5.065, 5.091], "angles_deg": [92.6, 91.8, 91.5], "volume_per_cation_site_A3": 34.25, "by_element": {"Gd": {"coordination": 6.8, "bond_A": 2.343, "bader_charge_e": 2.21}, "Hf": {"coordination": 6.1, "bond_A": 2.121, "bader_charge_e": 2.71}, "O": {"coordination": 3.1, "bond_A": 2.129, "bader_charge_e": -1.36}}, "mean_anion_shifts_from_fluorite_A": {"tetragonal_along_a": 0.316, "polar_along_c": 0.634, "antipolar_along_c": 0.632}, "mean_stress_in_the_plane_GPa": 5.9}, "gap_eV": {"r²SCAN+rVV10": 3.88, "HSE06": 4.99}}}}, "lowest_free_path_found": {"search": "PET-MAD relaxed 2 paths, towards 1 reversed state. The one that was kept, by its r²SCAN+rVV10 top, began as the route across the cation planes, taken by single rows of oxygen. It has 11 high summits in PET-MAD, of which r²SCAN+rVV10 refined 2.", "barrier_meV_per_formula_unit": {"r²SCAN+rVV10": 39.0, "r²SCAN": 35.4, "PBEsol": 29.2, "LDA": 36.0, "HSE06": 35.2}, "PET-MAD": {"deepest_well_on_the_way_under_both_polar_states_meV_per_formula_unit": 35}, "r²SCAN+rVV10": {"barrier_eV_per_cell": 1.25, "barrier_over_the_lowest_uniform_one": 0.2, "rows_of_oxygen_at_the_top": {"under a fifth of the way": 1, "on their way": 5, "over four fifths of the way": 2}}, "top": {"r²SCAN+rVV10": {"a_b_c_A": [5.302, 5.088, 5.192], "angles_deg": [91.2, 91.0, 91.5], "volume_per_cation_site_A3": 34.99, "by_element": {"Gd": {"coordination": 6.7, "bond_A": 2.324, "bader_charge_e": 2.2}, "Hf": {"coordination": 6.4, "bond_A": 2.126, "bader_charge_e": 2.71}, "O": {"coordination": 3.3, "bond_A": 2.139, "bader_charge_e": -1.37}}, "mean_anion_shifts_from_fluorite_A": {"tetragonal_along_a": 0.251, "polar_along_c": 0.573, "antipolar_along_c": 0.582}, "mean_stress_in_the_plane_GPa": 3.8}, "gap_eV": {"r²SCAN+rVV10": 4.0, "HSE06": 5.12}}}, "changes": {"from": "HfO2 with Gd on 12.5% of the cation sites and compensating vacancies on 3.12% of the O sites, as a (111) film at 0% biaxial strain", "the barrier to uniform reversal across the cation planes, in meV per formula unit": {"r²SCAN+rVV10": 10.3, "r²SCAN": 3.4, "PBEsol": 8.8, "LDA": 8.9, "HSE06": 10.1, "methods_agree_on_the_sign": "yes"}, "the barrier on the lowest free path found, in meV per formula unit": {"r²SCAN+rVV10": -2.0, "r²SCAN": -5.9, "PBEsol": -8.2, "HSE06": -4.1, "methods_agree_on_the_sign": "too close to tell among these, but there is no value in LDA", "note": "The other case's record lists a doubt on this. The two paths lead to different reversed states, by different routes, which the methods can rank differently."}, "the polarisation that reverses across the cation planes, in μC/cm²": {"r²SCAN+rVV10": 3.0, "r²SCAN": 5.4, "PBEsol": 2.9, "LDA": 2.7, "methods_agree_on_the_sign": "yes"}}, "r²SCAN+rVV10_structure_at_the_top_across_the_cation_planes": {"cell_A": [[10.64, -0.206, -0.263], [-0.081, 10.127, -0.263], [-0.081, -0.206, 10.179]], "fractional_positions": {"Gd": "0.0045 0.0049 0.9735; 0.2505 0.5002 0.2222; 0.5129 0.5117 0.4661; 0.4935 0.7417 0.7403", "Hf": "0.0169 0.0122 0.4731; 0.9831 0.2374 0.2423; 0.9813 0.2389 0.7252; 0.0128 0.5151 0.9640; 0.0160 0.5093 0.4733; 0.9878 0.7335 0.2187; 0.9819 0.7357 0.7358; 0.2358 0.0090 0.2081; 0.2334 0.0092 0.7185; 0.2522 0.2345 0.9749; 0.2599 0.2399 0.4873; 0.2327 0.5079 0.7152; 0.2661 0.7499 0.9771; 0.2465 0.7307 0.4808; 0.5092 0.0165 0.9792; 0.5286 0.0247 0.4626; 0.4840 0.2409 0.2292; 0.4955 0.2343 0.7257; 0.5045 0.5093 0.9759; 0.4890 0.7428 0.2111; 0.7367 0.0038 0.2210; 0.7339 0.0066 0.6925; 0.7601 0.2226 0.9685; 0.7750 0.2530 0.4746; 0.7402 0.5128 0.2375; 0.7334 0.5090 0.7018; 0.7651 0.7291 0.9836; 0.7703 0.7414 0.4753", "O": "0.1306 0.1688 0.1081; 0.1325 0.1428 0.3534; 0.1221 0.1483 0.6011; 0.1245 0.1456 0.8416; 0.0603 0.4145 0.2433; 0.1935 0.4295 0.4976; 0.0552 0.4212 0.7153; 0.1768 0.4098 0.9534; 0.1226 0.6448 0.0978; 0.1211 0.6496 0.3525; 0.1189 0.6514 0.6042; 0.1271 0.6484 0.8490; 0.0612 0.9180 0.2173; 0.2137 0.9219 0.4971; 0.0618 0.9159 0.7151; 0.2023 0.9323 0.9936; 0.3761 0.1043 0.0977; 0.3776 0.0979 0.3447; 0.3853 0.1185 0.5905; 0.3780 0.1197 0.8521; 0.3765 0.3458 0.3687; 0.3196 0.3301 0.7090; 0.3938 0.3534 0.0791; 0.3778 0.6129 0.0916; 0.3840 0.6535 0.3526; 0.3620 0.6223 0.5985; 0.3722 0.5827 0.8500; 0.3153 0.8364 0.2063; 0.3076 0.8435 0.7754; 0.4558 0.8261 0.9912; 0.6209 0.1416 0.1010; 0.6309 0.1577 0.3497; 0.6284 0.1633 0.5904; 0.6202 0.1090 0.8377; 0.5743 0.4174 0.2557; 0.7122 0.4335 0.4915; 0.5546 0.4154 0.6891; 0.6266 0.3610 0.9502; 0.6250 0.6268 0.0974; 0.6364 0.6626 0.3409; 0.6403 0.6593 0.5966; 0.6347 0.6212 0.8550; 0.5583 0.9251 0.2604; 0.7069 0.9294 0.4705; 0.5448 0.9263 0.6388; 0.6875 0.9112 0.0053; 0.8654 0.1153 0.1068; 0.8796 0.0916 0.3506; 0.8804 0.0983 0.5954; 0.8597 0.1056 0.8390; 0.8132 0.3321 0.2630; 0.9584 0.3179 0.4764; 0.8091 0.3260 0.7032; 0.9187 0.3369 0.9684; 0.8701 0.5858 0.1000; 0.8808 0.6063 0.3526; 0.8821 0.6075 0.5989; 0.8715 0.5904 0.8437; 0.8132 0.8235 0.2159; 0.9486 0.8311 0.4764; 0.8059 0.8345 0.7388; 0.9454 0.7969 0.9776"}}, "run_times": ["tighter r²SCAN+rVV10 relaxations of the phases in our DFT code, 6 runs (94 atoms): 62 to 99 s each on 8 vCPUs (AMD EPYC 9755, Intel Xeon).", "one route's r²SCAN+rVV10 relaxations and elastic bands in our DFT code, with starts and steps from PET-MAD, 3 runs (94 atoms): 671 to 2,244 s each on 8 vCPUs (AMD EPYC 9755, Intel Xeon 6975P-C).", "a search for paths with PET-MAD, and its r²SCAN+rVV10 saddles in our DFT code, 2 runs (94 atoms): 783 to 985 s each on 16 vCPUs (Intel Xeon 6975P-C).", "r²SCAN+rVV10 single points in our DFT code, with a search for lower electronic states and Bader charges (94 atoms): 2,242 s on 8 vCPUs (AMD EPYC 9755).", "the phases, bands and saddle relaxed again in r²SCAN, in our DFT code, with steps from PET-MAD (94 atoms): 2,253 s on 8 vCPUs (AMD EPYC 9755).", "tighter r²SCAN relaxations of the phases in our DFT code (94 atoms): 379 s on 8 vCPUs (AMD EPYC 9755).", "r²SCAN single points in our DFT code, with a search for lower electronic states (94 atoms): 832 s on 8 vCPUs (AMD EPYC 9755).", "the phases, bands and saddle relaxed again in PBEsol, in our DFT code, with steps from PET-MAD (94 atoms): 776 s on 8 vCPUs (AMD EPYC 9755).", "tighter PBEsol relaxations of the phases in our DFT code (94 atoms): 388 s on 8 vCPUs (AMD EPYC 9755).", "PBEsol single points in our DFT code, with a search for lower electronic states (94 atoms): 548 s on 8 vCPUs (AMD EPYC 9755).", "the phases, bands and saddle relaxed again in LDA, in our DFT code, with steps from PET-MAD (94 atoms): 1,170 s on 8 vCPUs (AMD EPYC 9755).", "tighter LDA relaxations of the phases in our DFT code (94 atoms): 260 s on 8 vCPUs (AMD EPYC 9755).", "LDA single points in our DFT code, with a search for lower electronic states (94 atoms): 533 s on 8 vCPUs (AMD EPYC 9755).", "HSE06 single points in our DFT code, with a search for lower electronic states (94 atoms): 77 s on one H100.", "r²SCAN+rVV10 single points in our DFT code, with a search for lower electronic states and Berry phases (94 atoms): 1,365 s on 8 vCPUs (AMD EPYC 9755).", "r²SCAN single points in our DFT code, with a search for lower electronic states and Berry phases (94 atoms): 1,020 s on 8 vCPUs (AMD EPYC 9755).", "PBEsol single points in our DFT code, with a search for lower electronic states and Berry phases (94 atoms): 514 s on 8 vCPUs (AMD EPYC 9755).", "LDA single points in our DFT code, with a search for lower electronic states and Berry phases (94 atoms): 484 s on 8 vCPUs (AMD EPYC 9755)."]}